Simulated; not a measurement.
{"formula": "EuMgNiH4", "space_group": "P2_13", "property": "orbital make-up of the electronic states", "method": {"name": "r²SCAN, with Löwdin's projections of the states", "program": "our DFT code", "known_error": "In our tests on 61 crystals, our DFT code and VASP agreed within 0.05 eV on a centre and 1 point on a share nine times in ten, but another choice of orbitals often changes a share by 10 to 60% of itself, and typically moves a centre by 0.1 eV, or by 0.3 for an early metal's d and 0.7 for a metal's p."}, "notes": ["Our DFT code projects the states on free atoms' orbitals, made orthogonal by Löwdin's method, and our own script averages over energy, so counts and shares are approximate.", "A shell's centre is the mean energy of the middle 80% of its filled states, over all its element's atoms, and its marks are the means around their 10% and 90% points. Its count includes its share of the bonds, so a formally empty shell has one too.", "Energies are from the valence-band top, and states are counted down to −12 eV, or −17 for Eu 5d. A shell may have gaps between its marks, so its centre is a mean and needn't be a level. Weight in a distant band can pull a mark far out, and the centre too.", "The shares of the highest filled and the lowest empty state are means over any states that are degenerate with them. Those within 0.3 eV can differ, since a flatter band nearby can outweigh that state.", "The rest of the states lies in shells that aren't named, such as most elements' outer s, or in no orbital, as between the atoms. Most metals' empty p shells aren't projected on, so their neighbours' counts and shares take in part of that weight.", "The d shell of Eu is wide enough to take in part of the neighbours' states, so its weight in the filled states can be too high.", "These states are calculated without spin–orbit coupling, which would split Eu 4f.", "The remaining notes are on the crystal's structure and ground state.", "r²SCAN can make the volume of a compound of divalent Eu 5% too small.", "r²SCAN puts europium's filled 4f states too high, so the real gap may be much wider than r²SCAN's.", "r²SCAN can choose the wrong magnetic order, or give one to a crystal that really has none."], "values": {"filled_shells": {"Eu 5d": {"electrons_per_atom": 1.6, "centre_eV": -4.18, "lower_mark_eV": -7.3, "upper_mark_eV": -1.2}, "Eu 4f": {"electrons_per_atom": 6.9, "centre_eV": -0.14, "lower_mark_eV": -0.2, "upper_mark_eV": -0.1}, "Ni 3d": {"electrons_per_atom": 9.1, "centre_eV": -2.33, "lower_mark_eV": -4.6, "upper_mark_eV": -1.4}, "H 1s": {"electrons_per_atom": 1.3, "centre_eV": -5.88, "lower_mark_eV": -8.0, "upper_mark_eV": -3.1}}, "shares_within_0.3_eV_of_the_valence_band_top_percent": {"Eu 4f": 97, "Ni 3d": 1, "Eu 5d": 1}, "shares_within_0.3_eV_of_the_conduction_band_bottom_percent": {"Eu 5d": 65, "Ni 3d": 11, "Eu 4f": 4, "H 1s": 3, "the rest": 17}, "shares_of_the_highest_filled_state_percent": {"Eu 4f": 87, "H 1s": 5, "Ni 3d": 3, "Eu 5d": 2, "the rest": 2}, "shares_of_the_lowest_empty_state_percent": {"Eu 5d": 66, "Ni 3d": 11, "Eu 4f": 7, "H 1s": 2, "the rest": 15}, "other_spins_edge_below_the_valence_band_top_eV": 1.06, "other_spins_edge_above_the_conduction_band_bottom_eV": 0.36, "top_and_bottom_have_opposite_spins": false}, "structure": {"cell": {"a": 6.781}, "sites": [["Eu", "4a", 0.3454, 0.3454, 0.3454], ["Mg", "4a", 0.6535, 0.6535, 0.6535], ["Ni", "4a", 0.0577, 0.0577, 0.0577], ["H", "4a", 0.9224, 0.9224, 0.9224], ["H", "12b", 0.0475, 0.5751, 0.2346]], "relaxed_in": "r²SCAN", "starting_structure": "a measured one from the Crystallography Open Database"}, "ground_state": {"method": "r²SCAN", "program": "our DFT code", "energy_above_hull_meV_per_atom": 0, "magnetic_order": "ferromagnetic"}, "run_times": {"this_property": ["Our DFT code, r²SCAN single point with density of states (28 atoms, 5×5×5 k-mesh, 8×8×8 k-mesh for the density of states, spin-polarised): 81 s on 16 vCPUs (AMD EPYC)."]}}